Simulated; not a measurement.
{"formula": "MnBr2", "space_group": "R-3m", "property": "one free layer's structure and bands, and the energy to peel it off the crystal", "method": {"name": "r²SCAN+U+rVV10 (U = 1.7 eV on Mn), with HSE06 for the gap that is marked so", "program": "dft", "known_error": "Layers with moments or a Hubbard U are all but untested against measurement, and in our tests of r²SCAN+rVV10 on others its exfoliation energies lay within the wide scatter of measurements for three crystals and 35% under the one measurement for a fourth, the gaps of 11 monolayers were on average a fifth narrower than tunnelling spectra give on a substrate (which itself narrows them), and the ionisation energies of three dichalcogenides were within 0.15 eV of the usual values on a substrate, so that with the narrow gaps their affinities came out 0.4 to 0.6 eV too large, while wide-gap BN's ionisation energy was 1.5 eV too small. Those tests were all without HSE06."}, "notes": ["The layer's gap and levels depend on the Hubbard U, and on the program: in our tests on three such layers, two programs' gaps differed by 0.03 to 0.5 eV.", "The layer's values leave out spin–orbit coupling.", "The free layer keeps the order of spins that it has within the crystal, though the crystal as a whole is antiferromagnetic, and no other was tried.", "The shortest contact between the crystal's layers is Br–Br.", "The layer was relaxed with about 14 Å of vacuum between its images, keeping its symmetry, and wasn't tested for distortions or unstable vibrations. Its cell is converged to about 0.3% by its stress, with any steps made between relaxations in fixed cells.", "The space group and the ground state are the bulk crystal's, as are the sizes of the errors in the later notes, though their warnings about the method hold for the layer too.", "The remaining notes are on the crystal's structure and ground state.", "In our tests on five chlorides and bromides, the gap in r²SCAN with a U was up to 1.5 eV too narrow.", "r²SCAN+U+rVV10 can choose the wrong magnetic order, or give one to a crystal that really has none."], "caution": "Some of these results are doubtful; see the notes after them.", "structure": {"free_layer": {"layer_group_in_its_standard_setting": "p-3m1", "cell": {"a": 3.862, "b": 3.862, "gamma": 120.0}, "columns": ["element", "x", "y", "height_Å", "moment_within_its_sphere_μB"], "atoms": [["Mn", 0.0, 0.0, 0.0, 4.57], ["Br", 0.3333, 0.6667, -1.52, 0.07], ["Br", 0.6667, 0.3333, 1.52, 0.07]], "relaxed_in": "r²SCAN+U+rVV10 (U = 1.7 eV on Mn)"}, "bulk_crystal": {"cell": {"a": 3.862, "c": 18.772}, "sites": [["Mn", "3a", 0, 0, 0], ["Br", "6c", 0, 0, 0.2525]], "relaxed_in": "r²SCAN+U+rVV10 (U = 1.7 eV on Mn)", "starting_structure": "a calculated one from the Materials Project"}}, "values": {"exfoliation_energy_meV_per_Å2": 12.6, "exfoliation_energy_meV_per_atom": 54, "layer_band_gap_eV": 3.52, "layer_gap_is_direct": false, "layer_least_direct_gap_within_one_spin_eV": 4.27, "layer_valence_top_at": "Γ", "layer_conduction_bottom_at": "M", "layer_band_gap_hse06_eV": 4.12, "layer_ionisation_energy_eV": 6.85, "layer_electron_affinity_eV": 3.33, "layer_magnetic_order": "ferromagnetic", "layer_net_moment_μB_per_formula_unit": 5.0, "layer_thickness_between_outermost_nuclei_Å": 3.04, "layer_strain_when_freed_percent": 0.0, "layer_spacing_in_the_crystal_Å": 6.26, "shortest_contact_between_layers_Å": 3.92}, "ground_state": {"method": "r²SCAN+U+rVV10", "program": "dft", "energy_above_hull_meV_per_atom": 0, "magnetic_order": "antiferromagnetic"}, "notes_on_the_results": {"notes": ["The edges of the layer's gap belong to opposite spins.", "Where the edges lie is less sure than the gap, since other valleys may come close.", "In HSE06, by the DFT code, at the same positions and without spin–orbit coupling, the layer's gap is 4.12 eV. The crystal's gap in HSE06 is 4.12 eV."]}, "run_times": {"this_property": ["r²SCAN+U+rVV10 single point, 5 runs (spin-polarised): from 9 s (3 atoms, 36 k-points, cell with vacuum) to 17 s (6 atoms, 108 k-points) on 4 vCPUs (AMD EPYC), summing to 58 s.", "r²SCAN+U+rVV10 single point (6 atoms, 108 k-points, spin-polarised): 5 s on 16 vCPUs (AMD EPYC).", "r²SCAN+U+rVV10 relaxation in a fixed cell, 2 runs (3 atoms, 36 k-points, spin-polarised, cell with vacuum, 3 steps): 7 to 9 s each on 4 vCPUs (AMD EPYC).", "r²SCAN+U+rVV10 single point with band energies, 2 runs (3 atoms, 36 k-points, spin-polarised, cell with vacuum): 8 s (bands at 18 k-points) and 14 s (bands at 55 k-points) on 4 vCPUs (AMD EPYC).", "HSE06 single point with band energies, 2 runs (spin-polarised): 14 s (3 atoms, 36 k-points, bands at 4 k-points, cell with vacuum) and 15 s (6 atoms, 49 k-points, bands at 3 k-points) on 16 vCPUs (AMD EPYC).", "Together these used 15 vCPU-minutes."]}}